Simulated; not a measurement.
{"formula": "Sr2MgIn3Sn4", "space_group": "P-4m2", "property": "relaxed structure and formation energy", "method": {"name": "r²SCAN", "program": "dft", "known_error": "On alloys and other crystals with few anions or none in our tests, it missed measured formation enthalpies by 0.05 eV per atom and volumes by 1.5% on average. Its competing phases and elements may have used any of our builds. Put on one zero, their energies agreed within 0.13 meV per atom in nine of ten, but about one magnetic run in fifty ended in another state."}, "notes": ["A learned potential took the relaxation's first steps, and DFT finished it. No distortion of lower symmetry was looked for, except any that an order of spins or orbitals brings, so the crystal may be unstable against one.", "The values with spin–orbit coupling rest on a further run, with no atom moved. All the others leave it out.", "The hull is built from a list of measured and predicted phases of these elements, in the same method. Most of those were relaxed by a learned potential and then loosely by DFT, which in a few left the potential's cell as it was.", "The states at the Fermi level are averaged over about 0.1 eV.", "A label such as In1 counts that element's sites, in the structure's order.", "Our list of phases has no other structure of this formula, so none was compared.", "r²SCAN puts grey tin, the reference for Sn, about 0.1 eV per atom too far below white tin, the metal (against the real difference in Mehl et al., arXiv:2010.07168). So a metal's formation energy can be about 0.1 eV too high for each Sn atom, as our fit to measured intermetallics also finds, with a wide scatter. That changes its energy above the hull only where elemental Sn is a competing phase."], "values": {"formation_energy_eV_per_atom": -0.338, "energy_above_hull_meV_per_atom": 85, "cohesive_energy_eV_per_atom": 2.89, "band_gap_eV": 0.0, "states_at_fermi_level_per_eV_per_atom": 0.28, "unenhanced_sommerfeld_coefficient_mJ_per_K2_per_mol_of_atoms": 0.65, "density_g_per_cm3": 5.59, "volume_Å3_per_atom": 30.29, "magnetic_order": "none", "formation_energy_with_spin_orbit_eV_per_atom": -0.34, "band_gap_with_spin_orbit_eV": 0.0, "states_at_fermi_level_with_spin_orbit_per_eV_per_atom": 0.29, "dimensions_of_bonding": 3, "is_polar": false, "nearest_neighbours_Å": {"In–Sn": 2.8, "Mg–Sn": 2.95, "Sr–Sn": 3.76}, "neighbours": {"Sr": "8 Sn (4 at 3.76 and 4 at 3.96 Å), 2 Mg at 3.88 Å and 7 In (2 at 3.88, 4 at 3.91 and 1 at 4.11 Å) [1 more Sn at 4.27 Å]", "Mg": "4 Sn at 2.95 Å, 4 In at 3.68 Å and 4 Sr at 3.88 Å", "In1": "4 Sn at 2.95 Å, 4 Mg at 3.68 Å and 4 Sr at 3.88 Å", "In2": "5 Sn (1 at 2.80 and 4 at 2.95 Å) and 5 Sr (4 at 3.91 and 1 at 4.11 Å)", "Sn1 and Sn2": "4 In at 2.95 Å, 4 Sn at 3.68 Å and 4 Sr at 3.76 Å", "Sn3": "3 In (1 at 2.80 and 2 at 2.95 Å), 2 Mg at 2.95 Å and 4 Sr at 3.96 Å [1 more Sr at 4.27 Å]"}, "lowest_mixture_of_other_formulas": [{"formula": "SrInSn", "space_group": "P6_3/mmc", "share_of_atoms": 0.5, "formation_energy_eV_per_atom": -0.633, "structure_is_by_analogy": true}, {"formula": "Sn", "share_of_atoms": 0.183}, {"formula": "SrIn4", "space_group": "I4/mmm", "share_of_atoms": 0.167, "formation_energy_eV_per_atom": -0.407, "structure_is_from": "the Materials Project"}, {"formula": "Mg2Sn", "space_group": "Fm-3m", "share_of_atoms": 0.15, "formation_energy_eV_per_atom": -0.26, "structure_is_from": "the Materials Project"}], "energy_above_that_mixture_meV_per_atom": 85}, "structure": {"cell": {"a": 5.202, "c": 11.191}, "sites": [["Sr", "2g", 0, 0.5, 0.257], ["Mg", "1a", 0, 0, 0], ["In", "1b", 0.5, 0.5, 0], ["In", "2g", 0, 0.5, 0.6245], ["Sn", "1c", 0.5, 0.5, 0.5], ["Sn", "1d", 0, 0, 0.5], ["Sn", "2g", 0, 0.5, 0.8751]], "relaxed_in": "r²SCAN", "before_relaxation": {"source": "a calculated one from the Alexandria database", "space_group": "P-4m2", "cell": {"a": 5.034, "c": 12.248}, "sites": [["Sr", "2g", 0, 0.5, 0.253], ["Mg", "1a", 0, 0, 0], ["In", "1b", 0.5, 0.5, 0], ["In", "2g", 0, 0.5, 0.6335], ["Sn", "1c", 0.5, 0.5, 0.5], ["Sn", "1d", 0, 0, 0.5], ["Sn", "2g", 0, 0.5, 0.8679]]}}, "notes_on_the_results": {"notes": ["The formation energy is relative to fcc Sr (ferromagnetic in r²SCAN, unlike the real metal; the moments lower that metal by about 8 meV per Sr atom), hcp Mg, tetragonal In and grey Sn.", "No lower state came from starting with parallel or opposed spins."]}, "run_times": {"relaxation_and_ground_state": ["The learned potential PET-MAD, first guess at the structure, which DFT may not use (10 atoms): 14 s on 4 vCPUs (AMD EPYC).", "r²SCAN single point, 8 runs: from 18 s (10 atoms, 100 k-points, light settings) to 56 s (20 atoms, 50 k-points, spin-polarised, light settings) on 4 vCPUs (Intel Xeon), summing to 4.5 min.", "r²SCAN single point (20 atoms, 75 k-points, spin-polarised, light settings): 14 s on 16 vCPUs (AMD EPYC).", "r²SCAN relaxation (10 atoms, 128 k-points, 6 steps): 11 s on 16 vCPUs (AMD EPYC).", "r²SCAN single point with band energies (10 atoms, 144 k-points, bands at 91 k-points): 10 s on 16 vCPUs (AMD EPYC).", "r²SCAN single point with density of states (10 atoms, 64 k-points, 512-point k-mesh for the density of states): 50 s on 4 vCPUs (Intel Xeon).", "r²SCAN+SOC single point with density of states (10 atoms, 64 k-points, 512-point k-mesh for the density of states): 23 s on 16 vCPUs (AMD EPYC).", "Together these used 38 vCPU-minutes."]}}